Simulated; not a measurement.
{"formula": "PdF4", "space_group": "Fdd2", "property": "Bader charges", "method": {"name": "r²SCAN, with Bader's analysis of the density", "program": "our DFT code", "known_error": "In our tests on over 100 crystals, our DFT code's and VASP's mean charges of an element differed by 0.01 e in the median, and by about 0.3 e at most, in perchlorates, where our DFT code's match a calculation with all the electrons."}, "notes": ["Sites are numbered by element in the order of the structure's list, and are given only where an element's atoms differ by 0.05 e or more.", "A Bader charge is not an oxidation state: in a salt it's usually smaller, and in an alloy it also counts how the atoms share the space.", "Our own script averages the atoms' charges, and gives any maximum of the density on a bond between two like atoms of a non-metal or metalloid to those atoms.", "The remaining notes are on the crystal's structure and ground state.", "In our tests on compounds of Rh, Ir, Pd, Pt or Au with oxygen or a halogen, the gap in r²SCAN was typically 30 to 50% narrower than HSE06's, which may itself be too wide."], "values": {"mean_charges_e": {"Pd": 1.9, "F": -0.47}, "charges_of_unlike_sites_e": {"F1": -0.44, "F2": -0.5}, "mean_basin_volumes_Å3": {"Pd": 10.6, "F": 13.0}}, "structure": {"cell": {"a": 9.159, "b": 9.426, "c": 5.794}, "sites": [["Pd", "8a", 0, 0, 0], ["F", "16b", 0.1132, 0.0894, 0.7807], ["F", "16b", 0.1144, 0.0915, 0.2589]], "relaxed_in": "r²SCAN", "starting_structure": "a measured one from the Crystallography Open Database"}, "ground_state": {"method": "r²SCAN", "program": "our DFT code", "energy_above_hull_meV_per_atom": 0, "magnetic_order": "none"}, "run_times": {"this_property": ["Our DFT code, r²SCAN single point with Bader charges (10 atoms, 7×7×7 k-mesh): 8 s on 4 vCPUs (AMD EPYC)."]}}